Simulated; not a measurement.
{"formula": "Rb3ReBr2F6", "space_group": "C2/m", "property": "magnetic ground state among collinear orders", "method": {"name": "r²SCAN", "program": "dft", "known_error": "On insulators without a U in our tests, it told rightly whether a magnet has a net moment or is an antiferromagnet in 124 of 135, missed measured ordered moments by 0.4 μB on average, and gave an order to 9 of 22 that really have none. Its competing phases and elements may have used any of our builds. Put on one zero, their energies agreed within 0.13 meV per atom in nine of ten, but about one magnetic run in fifty ended in another state."}, "notes": ["The moments are spins alone, and a site's is that within a sphere whose radius is about 0.4 of its atom's shortest bond. That holds only a third to three quarters of a 4d or 5d ion's spin.", "A label such as F1 counts that element's sites, in the structure's order.", "The values with spin–orbit coupling rest on a further run, with no atom moved and the spins started along c. All the others leave it out.", "The magnetic orders were compared without spin–orbit coupling, which is strong on Re, and can change which is lowest."], "caution": "Some of these results are doubtful; see the notes after them.", "values": {"magnetic_order": "ferromagnetic", "kind_of_order_is_decided_in_this_method": false, "net_moment_μB_per_formula_unit": 2.0, "magnetisation_T": 0.067, "site_moments_μB": {"Re": 0.91, "F1": 0.09, "F2": 0.04}, "with_spin_orbit": {"sizes_of_spin_moments_μB": {"Re": 0.88}, "net_spin_moment_μB_per_formula_unit": 1.94}, "without_it_on_the_same_k_points": {"sizes_of_spin_moments_μB": {"Re": 0.91}, "net_spin_moment_μB_per_formula_unit": 2.0}, "list_of_orders": [{"order": "spins opposed in none of the Re–Re pairs at 5.31 Å, none at 7.92 Å and all at 9.18 Å", "energy_meV_per_magnetic_atom": 0.0}, {"order": "spins opposed in none of the Re–Re pairs at 5.31 Å, all at 7.92 Å and half at 9.18 Å", "energy_meV_per_magnetic_atom": 0.0}, {"order": "parallel spins", "energy_meV_per_magnetic_atom": 0}, {"order": "spins opposed in all of the Re–Re pairs at 5.31 Å, none at 7.92 Å and none at 9.18 Å", "energy_meV_per_magnetic_atom": 0.1}]}, "structure": {"cell": {"a": 16.564, "b": 7.918, "c": 5.306, "beta": 91.22}, "sites": [["Rb", "2a", 0, 0, 0], ["Rb", "4f", 0.25, 0.25, 0.5], ["Re", "2d", 0, 0.5, 0.5], ["Br", "4i", 0.1965, 0, 0.9971], ["F", "4i", 0.3832, 0, 0.5189], ["F", "8j", 0.0071, 0.3298, 0.7445]], "relaxed_in": "r²SCAN", "starting_structure": "a calculated one from the Alexandria database"}, "ground_state": {"method": "r²SCAN", "program": "dft", "energy_above_hull_meV_per_atom": 72}, "notes_on_the_results": {"notes": ["By their coarse meshes of k-points, the list's energies can be several meV off.", "The lowest orders that were compared lie within 1 meV per magnetic atom of each other, so in this method the crystal would order only below about 10 K, if at all, unless other pairs of spins couple more strongly.", "The magnetic order is undecided, since the lowest states are too close to rank with confidence. One of them has opposed spins and no net moment, and the values are for another.", "This is the lowest state found from seven collinear starts. The list's distances and energies, per Re, are from rougher runs with fewer k-points, on the structure relaxed from parallel spins. With the full k-points, and relaxed only where that promised a gain, the best other state lies within 0.1 meV per Re of it. In the rougher runs, an opposed order at +0.1 meV per Re has a gap in r²SCAN that is 0.10 eV wider than parallel spins'. The list leaves out further states, from +0.1 up.", "Without a U, the gap in r²SCAN of a compound with moments on an open d shell can be several times too narrow."]}}